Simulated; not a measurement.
{"formula": "HoScO3", "space_group": "Pnma", "property": "electric field gradients and quadrupole couplings", "method": {"name": "r²SCAN", "program": "our DFT code", "known_error": "In our tests on 74 crystals, 83 quadrupole couplings of various elements lay typically 10% from the measured ones, and within 25% four times in five, though small ones can be far off."}, "notes": ["The gradients are for atoms at rest. Vzz is the tensor's principal value of largest size. A coupling is the size of eQVzz/h, for the isotope's tabulated quadrupole moment Q (Stone, IAEA, INDC(NDS)-0833, 2021). A site's number counts its element's sites in the structure's order.", "Any hyperfine field from the 4f moments of Ho is left out.", "The remaining notes are on the crystal's structure and ground state.", "Ho is calculated as trivalent, with its 4f electrons held in the core, so their moment and levels are left out. Its PAW file is pslibrary's, regenerated with an added f projector that was set by agreement with VASP.", "The gap in r²SCAN is usually too narrow, but the 4f levels that are left out, above all Pr's and Tb's, can really lie inside a wide gap, and make the real one narrower still."], "caution": "Some of these results are doubtful; see the notes after them.", "structure": {"cell": {"a": 5.691, "b": 7.894, "c": 5.388}, "sites": [["Ho", "4c", 0.064, 0.25, 0.4789], ["Sc", "4a", 0, 0, 0], ["O", "4c", 0.4416, 0.25, 0.6327], ["O", "8d", 0.1933, 0.5694, 0.6903]], "relaxed_in": "r²SCAN", "starting_structure": "a measured one from the Crystallography Open Database"}, "values": {"sites": {"Ho": {"Vzz_1e21_V_per_m2": null}, "Sc": {"Vzz_1e21_V_per_m2": 1.68, "asymmetry": 0.9, "Vzz_axis": "at 80° to its shortest bond (to O)", "isotope": "45Sc", "quadrupole_coupling_size_MHz": 8.95, "highest_NQR_line_MHz": 1.75}, "O1": {"Vzz_1e21_V_per_m2": -0.88, "asymmetry": 0.3, "isotope": "17O", "quadrupole_coupling_size_MHz": 0.544, "highest_NQR_line_MHz": 0.16}, "O2": {"Vzz_1e21_V_per_m2": 2.3, "asymmetry": 0.44, "isotope": "17O", "quadrupole_coupling_size_MHz": 1.43, "highest_NQR_line_MHz": 0.413}}}, "ground_state": {"method": "r²SCAN", "program": "our DFT code", "energy_above_hull_meV_per_atom": 21, "magnetic_order_without_4f_moments": "none"}, "notes_on_the_results": {"notes": ["In 10²¹ V/m², Vzz comes out as −20.8 (asymmetry 0.79) at Ho. That isn't given as a value, since the 4f electrons are frozen as a round shell, which leaves out their own gradient.", "Where the asymmetry is near 1, Vzz's sign and axis say little.", "The remaining notes are on the crystal's structure and ground state.", "Only estimates put some other structures of this formula higher, so one may still be lower. They rest on stored DFT results in VASP's r²SCAN, shifted by a fit to the scale of our DFT code's r²SCAN. Only the shift depends on structures that a learned potential relaxed."]}, "run_times": {"this_property": ["Our DFT code, r²SCAN single point with electric field gradients (20 atoms, 180 k-points): 18 s on 4 vCPUs (AMD EPYC)."]}}